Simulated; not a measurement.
{"formula": "KFeH4P4O14", "space_group": "P-1", "property": "band gap and magnetic moments under pressure", "method": {"name": "r²SCAN+U+rVV10 (U = 2.5 eV on Fe), from cells of slightly less and more volume with the shape and atoms relaxed, at 0 K", "program": "dft", "known_error": "In our tests of r²SCAN on nine mostly stiff crystals without moments, the gap's dE/d ln V was on average 1.0 eV from the measured one and its dE/dP 7 meV per GPa, though a soft crystal's error per GPa can be many times that, and those tests say nothing of a magnet's slopes."}, "notes": ["Its molecules, chains or layers are only weakly bound to one another, so the modulus, and any slope per GPa, is rough.", "The remaining notes are on the crystal's structure and ground state.", "In our tests on oxides, the gap in r²SCAN with a U missed measured ones by 0.5 eV on average, and was about as often too wide as too narrow.", "r²SCAN+U+rVV10 can choose the wrong magnetic order, or give one to a crystal that really has none."], "caution": "Some of these results are doubtful; see the notes after them.", "values": {"gap_slope_with_pressure_meV_per_GPa": 14.8, "gap_slope_with_log_volume_eV": -0.55, "least_direct_gap_slope_with_log_volume_eV": -0.57, "log_moment_slope_with_log_volume": 0.0, "hydrostatic_bulk_modulus_GPa": 36.9}, "structure": {"cell": {"a": 4.953, "b": 7.377, "c": 7.704, "alpha": 82.73, "beta": 83.56, "gamma": 75.21}, "sites": [["K", "1a", 0, 0, 0], ["Fe", "1c", 0, 0.5, 0], ["H", "2i", 0.115, 0.7897, 0.4205], ["H", "2i", 0.3096, -0.0082, 0.6147], ["P", "2i", 0.3192, 0.2332, 0.32], ["P", "2i", 0.4184, 0.611, 0.2371], ["O", "2i", 0.1762, 0.2657, 0.1518], ["O", "2i", 0.1711, 0.1566, 0.482], ["O", "2i", 0.2596, 0.6361, 0.0751], ["O", "2i", 0.2716, 0.4096, 0.7992], ["O", "2i", 0.3016, 0.7797, 0.3474], ["O", "2i", 0.3578, 0.433, 0.3613], ["O", "2i", 0.3799, 0.8939, 0.7147]], "relaxed_in": "r²SCAN+U+rVV10 (U = 2.5 eV on Fe)", "starting_structure": "a calculated one from the Open Quantum Materials Database"}, "ground_state": {"method": "r²SCAN+U+rVV10", "program": "dft", "energy_above_hull_meV_per_atom": 0, "band_gap_eV": 3.24, "magnetic_order": "antiferromagnetic"}, "notes_on_the_results": {"notes": ["With 2% less and more volume (steps of 0.02 in ln V), and the shape and atoms relaxed, in the same magnetic order, the pressure changes by +0.80 and −0.68 GPa, which is a bulk modulus of 36.9 GPa. Each 1% of volume changes a by 0.30%, b by 0.45% and c by 0.41%, and the angles too.", "The r²SCAN+U+rVV10 gap changes by +10 meV when squeezed and by −12 meV when stretched, so dE/d ln V is −0.55 eV and dE/dP is 14.8 meV per GPa.", "The least direct gap changes by +11 meV when squeezed and by −12 meV when stretched, so its dE/d ln V is −0.57 eV and its dE/dP is 15.5 meV per GPa.", "The integral of the spin density's size, which is 0.21 μB per atom, changes by −0.01% when squeezed and by +0.01% when stretched, so d ln m/d ln V is 0.00.", "A slope of under 1 eV in the volume is within the method's error, so even its sign is unsure."]}, "run_times": {"this_property": ["r²SCAN+U+rVV10 relaxation in a fixed cell, 9 runs (48 atoms, 80 k-points, spin-polarised): from 83 s (4 steps) to 3.1 min (8 steps) on 16 vCPUs (AMD EPYC), summing to 19 min.", "r²SCAN+U+rVV10 single point with band energies, 3 runs (48 atoms, 80 k-points, bands at 80 k-points, spin-polarised): 78 to 99 s each on 16 vCPUs (AMD EPYC), summing to 4.5 min.", "Together these used 6.4 vCPU-hours."]}}